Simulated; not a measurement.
{"formula": "CsIn2CrF6", "space_group": "Pnnm", "property": "a calculation that gave no result", "of": {"calculation": "magnetocrystalline anisotropy", "settings": {"functional": "r2SCAN", "self-consistent": false}}, "method": {"name": "magnetocrystalline anisotropy, for the crystal as relaxed in r²SCAN+U (U = 1 eV on Cr)", "program": "dft"}, "notes": ["The remaining notes are on the crystal's structure and ground state.", "In our tests on five chlorides and bromides, the gap in r²SCAN with a U was up to 1.5 eV too narrow. We have tested no fluoride, whose gap may be several eV too narrow.", "r²SCAN+U can choose the wrong magnetic order, or give one to a crystal that really has none."], "caution": "The crystal's structure or ground state is in some doubt; see the notes after the results.", "structure": {"cell": {"a": 7.348, "b": 9.185, "c": 5.898}, "sites": [["Cs", "2a", 0, 0, 0], ["In", "4g", 0.4386, 0.2375, 0], ["Cr", "2c", 0, 0.5, 0], ["F", "4g", 0.1218, 0.3141, 0], ["F", "8h", 0.1602, 0.5676, 0.2367]], "relaxed_in": "r²SCAN+U (U = 1 eV on Cr)", "starting_structure": "a calculated one from the Alexandria database"}, "ground_state": {"method": "r²SCAN+U", "program": "dft", "energy_above_hull_meV_per_atom": 56, "magnetic_order": "ferromagnetic", "kind_of_order_is_decided_in_this_method": false}, "notes_on_the_results": {"notes": ["The anisotropy is not settled, since second variation comes out unstable, and self-consistent runs alone aren't made for an order of so low a symmetry. The finest k-mesh has 36 points, with a smearing of 0.05 eV. An unstable response may be the method's fault, or the calculated collinear order may be no minimum.", "The remaining notes are on the crystal's structure and ground state.", "The crystal's relaxation began in space group P2_1/c with 20 atoms in the primitive cell, and ended within 0.03 Å of the higher symmetry of space group Pnnm.", "The magnetic order is undecided, since the lowest states are too close to rank with confidence.", "The gap depends on the order: in r²SCAN+U and on the same k-points, another state, with opposed spins and no net moment, has a gap that is 0.19 eV wider."]}, "run_times": {"this_calculation": ["r²SCAN single point with force-theorem magnetic anisotropy, stopped by an error, 3 runs (20 atoms, 36 k-points, spin-polarised): 65 to 90 s each on 16 vCPUs (Intel Xeon), summing to 3.9 min.", "r²SCAN single point (20 atoms, 36 k-points, spin-polarised): 42 s on 16 vCPUs (Intel Xeon).", "pymatgen, Ewald sums of magnetic dipoles: 1 s on 4 vCPUs (AMD EPYC).", "Together these used 74 vCPU-minutes."]}}